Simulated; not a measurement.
{"formula": "Au3P11", "space_group": "Cm", "property": "Bader charges", "method": {"name": "r²SCAN, with Bader's analysis of the density", "program": "our DFT code", "known_error": "In our tests on over 100 crystals, our DFT code's and VASP's mean charges of an element differed by 0.01 e in the median, and by about 0.3 e at most, in perchlorates, where our DFT code's match a calculation with all the electrons."}, "notes": ["Sites are numbered by element in the order of the structure's list, and are given only where an element's atoms differ by 0.05 e or more.", "A Bader charge is not an oxidation state: in a salt it's usually smaller, and in an alloy it also counts how the atoms share the space.", "Our own script averages the atoms' charges, and gives any maximum of the density on a bond between two like atoms of a non-metal or metalloid to those atoms.", "The values leave out spin–orbit coupling."], "caution": "The crystal's structure or ground state is in some doubt; see the notes after the results.", "values": {"mean_charges_e": {"Au": -0.11, "P": 0.03}, "charges_of_unlike_sites_e": {"Au1": -0.14, "Au2": -0.08, "Au3": -0.09, "P1": 0.07, "P2": 0.05, "P3": 0.03, "P4": 0.02, "P5": 0.01, "P6": 0.01, "P7": 0.04}, "mean_basin_volumes_Å3": {"Au": 24.8, "P": 18.4}}, "structure": {"cell": {"a": 12.907, "b": 7.536, "c": 6.506, "beta": 118.89}, "sites": [["Au", "2a", 0, 0, 0], ["Au", "2a", 0.3034, 0, 0.8752], ["Au", "2a", 0.6005, 0, 0.7998], ["P", "2a", 0.0996, 0, 0.7559], ["P", "2a", 0.5121, 0, 0.0583], ["P", "2a", 0.7823, 0, 0.7498], ["P", "4b", 0.0161, 0.2347, 0.5353], ["P", "4b", 0.0747, 0.2513, 0.2644], ["P", "4b", 0.2642, 0.2688, 0.5254], ["P", "4b", 0.3336, 0.3492, 0.292]], "relaxed_in": "r²SCAN", "starting_structure": "a calculated one from the Open Quantum Materials Database"}, "ground_state": {"method": "r²SCAN", "program": "our DFT code", "energy_above_hull_meV_per_atom": 20, "magnetic_order": "none"}, "notes_on_the_results": {"notes": ["The remaining notes are on the crystal's structure and ground state.", "The crystal's relaxation moved far from the starting structure.", "At its size, the gap in r²SCAN is typically 20 to 40% too narrow, by our tests, and can be under half the real one."]}, "run_times": {"this_property": ["Our DFT code, r²SCAN single point with Bader charges (14 atoms, 150 k-points): 13 s on 16 vCPUs (AMD EPYC)."]}}